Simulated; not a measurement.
{"formula": "ZrPdCuIn", "space_group": "F-43m", "property": "relaxed structure and formation energy", "method": {"name": "r²SCAN", "program": "dft", "known_error": "On alloys and other crystals with few anions or none in our tests, it missed measured formation enthalpies by 0.05 eV per atom and volumes by 1.5% on average. Its competing phases and elements may have used one too. Put on one zero, their energies agreed within 0.13 meV per atom in nine of ten, but about one magnetic run in fifty ended in another state."}, "notes": ["A learned potential took the relaxation's first steps, and DFT finished it. No distortion of lower symmetry was looked for, except any that an order of spins or orbitals brings, so the crystal may be unstable against one.", "The hull is built from a list of measured and predicted phases of these elements, in the same method. Most of those were relaxed by a learned potential and then loosely by DFT, which in a few left the potential's cell as it was.", "In our tests the cohesive energies of 22 transition metals missed by 0.4 eV per atom on average, and a compound carries its elements' errors in proportion.", "The states at the Fermi level are averaged over about 0.1 eV.", "Our list of phases has no other structure of this formula, so none was compared."], "structure": {"cell": {"a": 6.493}, "sites": [["Zr", "4a", 0, 0, 0], ["Pd", "4c", 0.25, 0.25, 0.25], ["Cu", "4d", 0.75, 0.75, 0.75], ["In", "4b", 0.5, 0.5, 0.5]], "relaxed_in": "r²SCAN", "before_relaxation": {"source": "a calculated one from the Alexandria database", "space_group": "F-43m", "cell": {"a": 6.554}, "sites": [["Zr", "4a", 0, 0, 0], ["Pd", "4c", 0.25, 0.25, 0.25], ["Cu", "4d", 0.75, 0.75, 0.75], ["In", "4b", 0.5, 0.5, 0.5]]}}, "values": {"formation_energy_eV_per_atom": -0.532, "energy_above_hull_meV_per_atom": 0, "cohesive_energy_eV_per_atom": 4.55, "band_gap_eV": 0.0, "states_at_fermi_level_per_eV_per_atom": 0.37, "unenhanced_sommerfeld_coefficient_mJ_per_K2_per_mol_of_atoms": 0.87, "density_g_per_cm3": 9.12, "volume_Å3_per_atom": 17.11, "magnetic_order": "none", "dimensions_of_bonding": 3, "is_polar": false, "nearest_neighbours_Å": {"Pd–In": 2.81, "Zr–Cu": 2.81}, "neighbours": {"Zr": "4 Cu at 2.81 Å, 4 Pd at 2.81 Å and 6 In at 3.25 Å", "Pd": "4 In at 2.81 Å, 4 Zr at 2.81 Å and 6 Cu at 3.25 Å", "Cu": "4 Zr at 2.81 Å, 4 In at 2.81 Å and 6 Pd at 3.25 Å", "In": "4 Pd at 2.81 Å, 4 Cu at 2.81 Å and 6 Zr at 3.25 Å"}, "lowest_mixture_of_other_formulas": [{"formula": "ZrPdIn", "space_group": "P-62c", "share_of_atoms": 0.516, "formation_energy_eV_per_atom": -0.683, "structure_is_from": "our own calculations"}, {"formula": "ZrPdCu4", "space_group": "F-43m", "share_of_atoms": 0.281, "formation_energy_eV_per_atom": -0.342, "structure_is_from": "OQMD"}, {"formula": "Cu2ZrIn", "space_group": "Fm-3m", "share_of_atoms": 0.125, "formation_energy_eV_per_atom": -0.281, "structure_is_from": "the Materials Project"}, {"formula": "Pd2In3", "space_group": "P-3m1", "share_of_atoms": 0.078, "formation_energy_eV_per_atom": -0.556, "structure_is_from": "the Materials Project"}], "energy_above_that_mixture_meV_per_atom": -5}, "notes_on_the_results": {"notes": ["The formation energy is relative to ω-Zr (lower in r²SCAN than its usual form), fcc Pd (ferromagnetic in r²SCAN, unlike the real metal; the moments lower it by about 10 meV per atom), fcc Cu and tetragonal In.", "The relaxed crystal is itself among the listed phases, one from our own calculations.", "No lower state came from starting with parallel or opposed spins."]}, "run_times": {"relaxation_and_ground_state": ["The learned potential PET-MAD, first guess at the structure, which DFT may not use (4 atoms): 12 s on 4 vCPUs (AMD EPYC).", "r²SCAN single point, 7 runs: from 7 s (4 atoms, 8×8×8 k-mesh, light settings) to 31 s (8 atoms, 256 k-points, spin-polarised, light settings) on 4 vCPUs (AMD EPYC), summing to 97 s.", "r²SCAN relaxation, 2 runs (4 atoms, 2 steps): 10 s (8×8×8 k-mesh) and 19 s (15×15×15 k-mesh) on 4 vCPUs (AMD EPYC).", "r²SCAN single point with band energies (4 atoms, 9×9×9 k-mesh, bands at 108 k-points): 11 s on 4 vCPUs (AMD EPYC).", "Together these used 9.9 vCPU-minutes."]}}